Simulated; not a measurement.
{"material": "amorphous SiO₂/largely crystalline HfO₂ with an oxide layer of 50% Tb and 50% Ti", "family": "dipole layers between amorphous silica and largely crystalline hafnia", "design": {"dopant": "Tb", "codopant": "Ti", "share": 50}, "added_cations_1e14_per_cm2": {"Tb": 3.63, "Ti": 3.63}, "method": "Learned potentials made this structure. NEP89 quenched the two films, and PET-MAD relaxed them, and then, with every mass set to 25 u, melted the middle of the stack at 5000 K, held it at 3200 K for 4.5 ps, cooled it to 1400 K in 9 ps and then to 100 K, and relaxed it. r²SCAN in our DFT code at 500 eV (PAW, Γ point, dipole correction) then relaxed it for up to 12 steps, towards 0.12 eV/Å. Atoms tagged 0 stayed where the potentials put them, and those tagged 2 moved as one body. The undoped stacks' and crystalline oxides' values were calculated beforehand in our DFT code, with the same PAW files. A threshold shift is the vacuum step of a blank, which is the same stack with a layer of HfO₂, less this stack's. The learned potential is poor for open 4f shells, so it melted Y in place of Tb, and only the DFT relaxation tells the two apart. There Tb is trivalent, with its 4f electrons held in the core, so their levels are left out of the gap.", "check_against_measurements": "This method missed its check: for six elements, differences between mean shifts were 0.32 V off, where 0.25 was allowed and predicting no change gives 0.44. That supports a large change's direction, and not its size. The other quantities are unchecked. No measured shift was compared for Tb. Measured with Ti alone, in other stacks: about +0.25 V for 1 nm of its oxide (Maeng et al., Applied Physics Letters 96, 082905, 2010).", "limits": "There is no silicon channel, gate metal or fixed charge, and the layer was put at the interface by hand. The potentials have no explicit long-range electrostatics. PET-MAD's energies favour large dipoles more than r²SCAN's do, so it probably exaggerates differences between layers. The slab's free faces can set its gap. The melt's height is fixed by an assumed volume for each oxide, which the added thickness mostly repeats.", "note": "This is one small glass. Its step scatters from glass to glass by 0.6 to 1.2 V, depending on the layer, so only the mean of many is a prediction. A state's shares are as our DFT code divides it among the atoms, and another division would give other shares.", "caution": "Some of these results are doubtful; see the notes after them.", "zero_of_the_shifts": "The blank only adds HfO₂ to HfO₂, which should shift nothing, yet its vacuum step lies 0.26 ± 0.05 V from that of the stack with no layer, for an unknown cause. So the zero of these shifts is unsure by about that much, and those from the blank were mostly more negative than the measured ones. This layer's mean shift is negative from the blank and positive from the stack with no layer, so the calculation doesn't show which way it moves a threshold.", "threshold_shift_of_all_cells_V": {"mean": -0.234, "standard_error": 0.068, "cells": 128, "mean_from_the_stack_with_no_layer": 0.031}, "r2SCAN": {"vacuum_step_hafnia_less_silica_eV": -1.769, "slab_gap_eV": 2.927, "highest_filled_state_shares": {"Si": 0.03, "O": 0.94, "Hf": 0.01, "Tb": 0.01, "Ti": 0.01}, "lowest_empty_state_shares": {"Si": 0.0, "O": 0.18, "Hf": 0.01, "Tb": 0.0, "Ti": 0.8}, "threshold_shift_V": 0.242, "largest_force_left_eV_per_angstrom": 0.072, "dopants": {"Tb": {"effective_coordination_number": 5.68, "oxygen_bond_angstrom": 2.306, "share_of_its_oxygens_on_Si": 0.48, "share_of_its_oxygens_on_Hf": 0.71}, "Ti": {"effective_coordination_number": 3.81, "oxygen_bond_angstrom": 1.822, "share_of_its_oxygens_on_Si": 0.47, "share_of_its_oxygens_on_Hf": 0.33}}, "Si_O_Si_bridges": 40, "oxygens_on_one_Si": 17, "O_O_bonds": 0}, "structure_from_the_learned_potentials": {"cell_angstrom": [10.5, 10.5, 29.0], "elements": "Si Si O O Si O Si O Si Si O O O O O O Si O O Si O O Si O O O O O Si O O O O Si O O Si Si O O Si O Si Si O O Si Si O O O O O O Si O O O O O O O Si O O Si O Si Si O O Si O O O Hf Hf O Hf Hf O Hf Hf O O O O O O Hf O O O O O O O O O Hf Hf O O O Hf Hf O O O Hf O O O O Hf O Hf O O Hf Hf O Hf Hf Hf Hf O O O O O Hf O Hf O O O O O Hf O O O Hf O Tb O O Ti O O O O Tb Ti O O Tb O O O Tb O Ti Ti O", "tags": "1010111100011110001000011011000000011001111000111010100111000110000100011122122211121221221112212221211211121222212111221211212111222211212111221111111111111111111111", "positions_angstrom": [[2.797, 6.488, 15.61], [3.743, 7.962, 6.09], [1.868, 8.869, 13.094], [6.683, 7.696, 7.984], [0.885, 8.17, 14.171], [1.183, 7.757, 9.45], [8.029, 9.901, 10.883], [2.736, 5.645, 9.165], [7.82, 4.75, 7.143], [2.595, 2.684, 7.419], [5.491, 1.182, 6.256], [2.947, 0.611, 12.631], [4.868, 5.428, 12.354], [5.232, 0.34, 13.531], [6.733, 9.801, 9.875], [7.615, 5.301, 8.661], [2.109, 6.927, 8.399], [10.08, 1.79, 8.255], [6.07, 6.782, 10.377], [6.416, 6.373, 8.869], [4.412, 10.348, 8.218], [3.906, 3.559, 7.738], [4.159, 0.345, 6.682], [8.458, 0.951, 11.085], [7.647, 9.248, 12.305], [9.396, 4.462, 6.979], [6.66, 3.738, 11.545], [4.806, 0.763, 10.804], [6.806, 7.455, 6.373], [1.114, 6.364, 7.267], [6.284, 1.548, 8.752], [2.072, 2.208, 8.855], [2.573, 7.153, 5.237], [4.028, 4.717, 8.859], [5.128, 5.672, 8.206], [1.573, 6.752, 14.57], [10.473, 8.838, 9.246], [6.64, 1.864, 7.187], [7.368, 5.939, 6.117], [2.784, 7.146, 17.154], [0.933, 3.786, 15.578], [10.01, 7.764, 13.414], [9.692, 1.712, 11.866], [9.496, 8.738, 6.445], [3.752, 9.564, 5.79], [1.523, 3.654, 6.746], [4.433, 1.162, 12.349], [0.75, 1.356, 9.293], [4.42, 3.974, 10.216], [0.493, 5.216, 5.05], [0.724, 9.151, 15.456], [6.892, 3.44, 6.91], [1.722, 5.094, 16.262], [9.544, 8.254, 8.006], [1.056, 6.641, 5.675], [9.342, 9.034, 10.388], [0.81, 10.234, 9.099], [0.422, 1.788, 10.792], [3.296, 7.754, 7.654], [2.926, 1.389, 6.528], [8.011, 1.134, 6.789], [1.312, 3.37, 14.096], [5.058, 3.965, 11.681], [10.473, 7.84, 5.492], [5.292, 7.533, 5.757], [9.605, 1.288, 6.761], [10.063, 10.273, 6.38], [5.512, 0.302, 9.422], [0.107, 3.94, 6.042], [7.954, 8.522, 5.903], [10.096, 2.412, 5.653], [5.784, 6.721, 11.968], [3.198, 10.32, 15.313], [5.786, 9.221, 20.184], [1.881, 3.991, 22.133], [8.6, 0.49, 23.515], [7.133, 2.176, 18.683], [4.599, 7.496, 21.94], [3.354, 0.492, 23.525], [6.015, 2.242, 22.415], [4.154, 5.502, 15.619], [1.71, 5.733, 18.324], [1.803, 2.184, 18.349], [9.851, 3.994, 21.929], [8.127, 7.683, 18.614], [9.85, 0.493, 21.933], [4.65, 2.245, 23.891], [5.607, 7.276, 18.215], [4.6, 0.496, 21.937], [0.767, 5.742, 22.415], [8.304, 4.039, 18.216], [1.374, 2.386, 16.368], [6.083, 9.301, 16.549], [9.848, 7.493, 21.93], [1.88, 7.494, 22.135], [3.814, 7.763, 14.966], [9.898, 2.245, 23.889], [7.458, 9.243, 23.939], [7.457, 5.738, 23.944], [6.816, 9.249, 18.365], [6.014, 9.242, 22.417], [0.583, 2.23, 20.246], [9.808, 4.015, 15.831], [2.207, 2.242, 23.95], [9.81, 7.387, 19.794], [9.87, 0.566, 19.803], [3.293, 3.946, 18.008], [2.208, 9.243, 23.95], [0.068, 9.222, 20.312], [3.352, 7.492, 23.527], [7.129, 0.492, 22.123], [4.6, 4.0, 21.939], [1.88, 0.492, 22.137], [3.223, 0.729, 17.894], [0.767, 2.242, 22.419], [5.773, 5.717, 20.299], [7.08, 5.744, 18.704], [0.535, 7.377, 18.252], [9.899, 9.238, 23.889], [8.603, 7.489, 23.516], [9.719, 3.991, 19.818], [7.456, 2.24, 23.938], [4.267, 0.482, 19.681], [4.379, 7.51, 19.829], [0.766, 9.241, 22.418], [3.734, 9.237, 13.582], [7.13, 3.992, 22.125], [8.556, 5.689, 20.081], [7.5, 3.95, 14.316], [5.757, 2.253, 20.301], [7.126, 7.49, 22.131], [3.352, 3.992, 23.526], [9.898, 5.74, 23.886], [8.603, 3.99, 23.514], [8.214, 0.166, 18.695], [3.237, 5.839, 19.731], [4.649, 5.743, 23.901], [0.624, 0.506, 18.26], [2.206, 5.743, 23.946], [4.342, 3.939, 19.864], [5.773, 3.911, 18.43], [8.591, 2.273, 20.041], [4.651, 9.245, 23.896], [6.012, 5.74, 22.422], [7.353, 6.316, 12.531], [5.058, 0.683, 15.963], [0.64, 3.987, 18.401], [4.477, 2.766, 12.559], [8.242, 7.878, 13.32], [9.258, 3.281, 12.137], [10.14, 0.971, 13.191], [3.216, 2.241, 19.97], [7.31, 2.258, 16.615], [1.919, 9.346, 17.276], [7.919, 4.334, 12.651], [6.716, 5.278, 16.593], [7.587, 7.805, 14.897], [5.769, 7.23, 15.833], [0.569, 5.741, 20.265], [5.122, 8.015, 12.601], [3.281, 9.12, 19.455], [1.479, 1.176, 14.221], [5.734, 0.66, 18.294], [8.031, 3.852, 16.11], [4.724, 4.155, 16.736], [4.622, 2.776, 15.783]]}, "structure_after_r2SCAN": {"cell_angstrom": [10.5, 10.5, 29.0], "elements": "Si Si O O Si O Si O Si Si O O O O O O Si O O Si O O Si O O O O O Si O O O O Si O O Si Si O O Si O Si Si O O Si Si O O O O O O Si O O O O O O O Si O O Si O Si Si O O Si O O O Hf Hf O Hf Hf O Hf Hf O O O O O O Hf O O O O O O O O O Hf Hf O O O Hf Hf O O O Hf O O O O Hf O Hf O O Hf Hf O Hf Hf Hf Hf O O O O O Hf O Hf O O O O O Hf O O O Hf O Tb O O Ti O O O O Tb Ti O O Tb O O O Tb O Ti Ti O", "tags": "1010111100011110001000011011000000011001111000111010100111000110000100011122122211121221221112212221211211121222212111221211212111222211212111221111111111111111111111", "positions_angstrom": [[2.752, 6.178, 15.604], [3.743, 7.962, 6.09], [2.151, 8.397, 12.911], [6.683, 7.696, 7.984], [1.02, 7.95, 13.983], [1.195, 7.747, 9.458], [8.034, 9.801, 10.877], [2.738, 5.641, 9.164], [7.82, 4.75, 7.143], [2.595, 2.684, 7.419], [5.491, 1.182, 6.256], [3.02, 0.313, 12.636], [5.05, 5.176, 12.386], [5.369, 0.121, 13.37], [6.763, 9.753, 9.835], [7.615, 5.301, 8.661], [2.109, 6.927, 8.399], [10.08, 1.79, 8.255], [6.057, 6.747, 10.414], [6.416, 6.373, 8.869], [4.412, 10.348, 8.218], [3.906, 3.559, 7.738], [4.159, 0.345, 6.682], [8.424, 0.848, 11.146], [7.652, 9.024, 12.243], [9.396, 4.462, 6.979], [6.694, 3.435, 11.424], [4.781, 0.633, 10.736], [6.806, 7.455, 6.373], [1.114, 6.364, 7.267], [6.284, 1.548, 8.752], [2.072, 2.208, 8.855], [2.573, 7.153, 5.237], [4.028, 4.717, 8.859], [5.128, 5.672, 8.206], [1.485, 6.539, 14.636], [10.499, 8.826, 9.222], [6.64, 1.864, 7.187], [7.368, 5.939, 6.117], [2.755, 6.75, 17.184], [0.905, 3.46, 15.476], [10.168, 7.642, 13.149], [9.731, 1.531, 11.869], [9.496, 8.738, 6.445], [3.752, 9.564, 5.79], [1.523, 3.654, 6.746], [4.452, 0.953, 12.285], [0.767, 1.315, 9.255], [4.423, 3.942, 10.202], [0.493, 5.216, 5.05], [0.897, 9.095, 15.137], [6.892, 3.44, 6.91], [1.693, 4.749, 16.168], [9.544, 8.254, 8.006], [1.056, 6.641, 5.675], [9.389, 9.023, 10.377], [0.842, 10.205, 9.003], [0.438, 1.621, 10.782], [3.296, 7.754, 7.654], [2.926, 1.389, 6.528], [8.011, 1.134, 6.789], [1.318, 3.078, 13.999], [5.108, 3.74, 11.621], [10.473, 7.84, 5.492], [5.292, 7.533, 5.757], [9.605, 1.288, 6.761], [10.063, 10.273, 6.38], [5.547, 0.256, 9.374], [0.107, 3.94, 6.042], [7.954, 8.522, 5.903], [10.096, 2.412, 5.653], [5.959, 6.468, 12.006], [3.442, 10.082, 15.253], [5.75, 8.785, 20.017], [1.821, 3.545, 21.969], [8.54, 0.044, 23.351], [7.1, 1.736, 18.529], [4.539, 7.049, 21.776], [3.294, 0.046, 23.36], [5.954, 1.795, 22.25], [4.106, 5.193, 15.485], [1.642, 5.308, 18.246], [1.753, 1.781, 18.251], [9.791, 3.548, 21.765], [8.054, 7.267, 18.487], [9.79, 0.047, 21.769], [4.59, 1.799, 23.727], [5.563, 6.886, 18.013], [4.539, 0.05, 21.773], [0.707, 5.296, 22.251], [8.238, 3.601, 18.055], [1.326, 2.05, 16.261], [6.184, 8.891, 16.29], [9.788, 7.047, 21.766], [1.82, 7.048, 21.971], [3.722, 7.538, 15.067], [9.838, 1.798, 23.725], [7.398, 8.797, 23.775], [7.397, 5.292, 23.78], [6.763, 8.819, 18.173], [5.954, 8.796, 22.253], [0.535, 1.777, 20.087], [9.771, 3.7, 15.695], [2.147, 1.796, 23.786], [9.739, 6.949, 19.621], [9.849, 0.099, 19.61], [3.234, 3.561, 17.88], [2.148, 8.796, 23.785], [0.039, 8.77, 20.137], [3.292, 7.046, 23.362], [7.069, 0.046, 21.959], [4.54, 3.553, 21.775], [1.819, 0.046, 21.972], [3.183, 0.388, 17.822], [0.707, 1.796, 22.254], [5.729, 5.294, 20.119], [7.024, 5.351, 18.533], [0.357, 6.818, 18.046], [9.839, 8.792, 23.725], [8.543, 7.042, 23.352], [9.651, 3.556, 19.662], [7.396, 1.793, 23.774], [4.253, 0.096, 19.53], [4.328, 7.098, 19.63], [0.706, 8.795, 22.254], [3.864, 8.969, 13.604], [7.07, 3.546, 21.96], [8.493, 5.248, 19.915], [7.411, 3.62, 14.201], [5.729, 1.802, 20.12], [7.066, 7.044, 21.967], [3.292, 3.546, 23.362], [9.838, 5.293, 23.722], [8.542, 3.543, 23.35], [8.174, -0.278, 18.537], [3.191, 5.414, 19.646], [4.589, 5.297, 23.737], [0.615, 0.077, 18.077], [2.146, 5.296, 23.782], [4.298, 3.544, 19.705], [5.719, 3.488, 18.248], [8.556, 1.825, 19.871], [4.591, 8.798, 23.731], [5.952, 5.294, 22.258], [7.547, 6.034, 12.395], [5.475, 0.433, 15.665], [0.575, 3.56, 18.268], [4.464, 2.56, 12.49], [8.395, 7.647, 13.196], [9.344, 3.111, 12.152], [10.163, 0.729, 13.159], [3.179, 1.855, 19.87], [7.304, 1.827, 16.422], [2.138, 9.068, 17.023], [7.922, 4.056, 12.568], [6.706, 4.91, 16.431], [7.854, 7.377, 14.792], [5.84, 6.847, 15.491], [0.511, 5.303, 20.129], [5.434, 7.617, 12.999], [3.266, 8.734, 19.28], [1.524, 0.88, 14.201], [5.708, 0.226, 18.086], [8.003, 3.481, 15.981], [4.642, 3.804, 16.597], [4.56, 2.42, 15.651]]}, "notes_on_the_results": {"known_limit": "Where our DFT code holds a lanthanide's 4f shell in the core, it uses pslibrary's PAW files with an added f projector. That projector was set by agreement with VASP, so a repeat in VASP isn't wholly independent. "}, "run_times": ["melt and quench of 2 cells with the learned potential PET-MAD, 64 runs (166 atoms): 2,041 to 7,983 s each on 4 vCPUs (AMD EPYC, Intel Xeon).", "r²SCAN relaxation in our DFT code, 128 runs (166 atoms): 125 to 1,268 s each on 16 vCPUs (AMD EPYC, Intel Xeon).", "HSE06 single point in our DFT code, 4 runs (166 atoms): 578 to 921 s each on 16 vCPUs (AMD EPYC, Intel Xeon)."]}